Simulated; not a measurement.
{"formula": "NaTl2InCl4", "space_group": "P2/m", "property": "refractive index and optical absorption", "method": {"name": "r²SCAN+rVV10 by independent particles, moved to HSE06's gap, without excitons, local fields, phonons or spin–orbit coupling", "program": "dft", "known_error": "In our tests on 54 crystals with direct gaps over 1.2 eV, it missed the refractive index measured below the gap by 3% on average, while Abbe numbers were about a quarter too high, and absorption near the edge was often only half the measured."}, "notes": ["If p, d or f levels of Tl form a band edge, spin–orbit coupling mixes them, which can brighten a weak or forbidden transition, though not one that parity forbids.", "The onsets share the error of HSE06's gap. In our tests on 150 semiconductors to which it gave 1 to 4 eV, HSE06 missed the measured gap by 0.3 eV on average, and was up to about 1 eV too narrow in ionic ones.", "In our tests on five halides of Tl or Pb, HSE06's gap with the coupling was 0.4 to 1.0 eV narrower than the measured one.", "Coordinates of k are in the reciprocal axes of the conventional cell.", "The remaining notes are on the crystal's structure and ground state.", "Without spin–orbit coupling, the gap in r²SCAN+rVV10 of a halide of Tl or Pb is typically about 10% too narrow.", "With spin–orbit coupling a gap in r²SCAN+rVV10 is usually too narrow, so it needn't be nearer the real one than the gap without."], "caution": "Some of these results are doubtful; see the notes after them.", "values": {"refractive_index_at_long_wavelengths": 2.09, "electronic_permittivity": 4.37, "refractive_index_at_589_nm": 2.29, "refractive_index_at_589_nm_by_polarisation": {"at 4° from c": 2.27, "along b": 2.28, "nearly perpendicular to the bc plane": 2.31}, "birefringence_at_long_wavelengths": 0.022, "birefringence_at_589_nm": 0.048, "abbe_number": null, "onset_of_direct_absorption_at_1_per_μm_eV": 2.19, "onset_above_band_gap_eV": 0.16, "onset_of_direct_absorption_at_10_per_μm_eV": 3.33, "direct_absorption_at_589_nm_per_μm": 0.21, "efficiency_of_an_ideal_solar_cell_0.5_μm_thick_by_direct_absorption_percent": 17.3}, "structure": {"cell": {"a": 7.559, "b": 4.283, "c": 7.656, "beta": 108.43}, "sites": [["Na", "1a", 0, 0, 0], ["Tl", "1e", 0.5, 0.5, 0], ["Tl", "1g", 0.5, 0, 0.5], ["In", "1f", 0, 0.5, 0.5], ["Cl", "2m", 0.2305, 0, 0.7651], ["Cl", "2n", 0.2228, 0.5, 0.2248]], "relaxed_in": "r²SCAN+rVV10", "starting_structure": "a calculated one from the Alexandria database"}, "ground_state": {"method": "r²SCAN+rVV10", "program": "dft", "energy_above_hull_meV_per_atom": 76, "magnetic_order": "none"}, "notes_on_the_results": {"notes": ["Every transition is moved up by 0.48 eV, which makes the least direct gap 2.07 eV, as in HSE06. The band gap in HSE06 is 2.03 eV, and without phonons nothing is absorbed between the two.", "The transition across r²SCAN+rVV10's least direct gap, at the zone-boundary point k = (0.5, 0.5, −0.5), is weak: its Kane energy 2|p|²/m is 0.54 eV, as a mean over polarisations. The first transition at that point whose mean Kane energy is 1 eV or more lies 0.11 eV higher.", "The polarisations' onsets lie close together: their spread, from where one reaches 1 per μm to where all do, is 0.06 eV.", "Up to 9 eV, the mean ε₂, smoothed by 0.1 eV, has peaks of 2.2 at 3.7 eV, 6.4 at 6.0 eV and 4.5 at 7.4 eV.", "Light of 589 nm lies above the direct gap, so the index there is the real part of a complex one, which we haven't tested and which can change fast with the wavelength. The mean index rises by 0.1159 from 656 to 486 nm, for an Abbe number of 11.1, which doesn't count, since the crystal absorbs at or near those wavelengths.", "Sunlight (AM1.5G) offers 13.9 mA/cm² above the band gap of 2.03 eV, of which a film 500 nm thick on a mirror, with no reflection at its front, absorbs 10.9. With only the radiative loss of a perfect absorber with that gap, a film's efficiency would be 17.3%.", "Spin–orbit coupling, which is left out, narrows the least direct gap by 0.15 eV, and may move the onsets by as much."]}, "run_times": {"this_property": ["HSE06 single point with band energies (8 atoms, 48 k-points, bands at 1 k-point): 18 s on 16 vCPUs (Intel Xeon).", "r²SCAN+rVV10 single point with independent-particle optics (8 atoms, 80 k-points, 80 bands, k·p interpolation between the k-points): 66 s on 4 vCPUs (Intel Xeon).", "r²SCAN+rVV10 single point with independent-particle optics (8 atoms, 80 k-points, 1 k-point for the optics, 16 empty bands): 24 s on 4 vCPUs (Intel Xeon).", "Together these used 11 vCPU-minutes."]}}